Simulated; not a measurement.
{"formula": "Na8GeAs4", "space_group": "Fd-3m", "property": "point defect", "of": {"defect": "interstitial H"}, "method": {"name": "r²SCAN supercell at one k-point, searched from several starting structures in PBEsol, corrected for its size, and set against HSE06's band edges", "program": "VASP 6.6.1, with our DFT code for the band edges and the permittivity, and pydefect 0.10.1 for the correction", "known_error": "Hydrogen's levels were 0.07 eV from measured ones on average in eight semiconductors; formation energies were 0.5 eV off for Schottky and Frenkel pairs, nearly all in halides, and a like calculation of neutral oxygen vacancies was 0.8 eV off."}, "notes": ["H₂ is taken as no richer than at 1000 K and 1 bar, and all else is at 0 K."], "caution": "Some of these results are doubtful; see the notes after them.", "structure": {"origin_choice": 2, "cell": {"a": 13.732}, "sites": [["Na", "16c", 0, 0, 0], ["Na", "48f", 0.3986, 0.125, 0.125], ["Ge", "8a", 0.125, 0.125, 0.125], ["As", "32e", 0.2304, 0.2304, 0.2304]], "relaxed_in": "r²SCAN", "starting_structure": "a guess, made by putting other elements into another crystal's structure, and relaxing or resizing it with learned potentials"}, "values": {"host_band_gap_eV": 0.71, "stable_charges": [1, -1], "further_charges_may_be_stable": true, "transition_levels": [{"charges": "+1/-1", "above_valence_band_eV": 0.68, "below_conduction_band_eV": 0.02}], "formation_energy_with_fermi_level_at_valence_band_top_eV": {"+1": 0.5, "-1": 1.87}, "formation_energy_with_fermi_level_in_mid_gap_eV": 0.86, "growth_for_these_energies": {"favours_the_defect": "most", "chemical_potentials_from_elements_at_0_K_eV": {"H": -0.71}, "in_equilibrium_with": ["H₂ gas at 1000 K and 1 bar"]}}, "ground_state": {"method": "r²SCAN", "program": "our DFT code", "energy_above_hull_meV_per_atom": 0, "magnetic_order": "none"}, "notes_on_the_results": {"notes": ["Charges from +1 to −1 were calculated, in a supercell of 52 atoms whose images lie 9.7 Å apart. There, at one mean-value k-point, away from Γ, VASP relaxed ten defect structures with PBEsol, and then, with r²SCAN, the best at each charge that the defect held. A relaxation stops, often at its first step in the second functional, once it is predicted to gain under 4 meV more in the first or 8 meV in the second, and that gain is counted. One that runs out of steps may have up to 50 meV left. The size correction (after Kumagai and Oba) uses a static permittivity of 10.3, from our DFT code's perturbation theory with r²SCAN. That functional gives this crystal a direct gap of only 0.44 eV, so the permittivity is a rough one, from a coarse k-mesh that avoids the points of high symmetry.", "Aligned by the mean electrostatic potential, HSE06's valence-band top lies 0.22 eV below r²SCAN's, and its conduction-band bottom 0.08 eV above r²SCAN's, whose gap is 0.40 eV with the supercell's settings. Unless it is said below, a deep level stays put while those edges move, so its depth changes by that edge's shift.", "The level (+1/−1) takes more than one electron at once, but there the charge 0 lies 0.00 eV higher by a hydrogen-like estimate, so near that a negative U isn't shown.", "At a charge of +1, it has 1 As at 1.56 Å. At a charge of −1, it has 6 Na at 2.51 Å.", "The level (+1/−1) lies so near the conduction-band bottom that the charge −1 may not be stable. Only its likeliest places were calculated, so a lower one may have been missed. Only the nearest neighbours are listed, so longer bonds may be left out.", "The remaining notes are on the crystal's structure and ground state.", "In r²SCAN, a gap as narrow as this crystal's is often half the real one, or less."]}, "run_times": {"this_property": ["Our DFT code, r²SCAN single point (26 atoms, 16 k-points): 12 s on 4 vCPUs (Intel Xeon).", "Our DFT code, HSE06 single point with band energies (26 atoms, 3×3×3 k-mesh, bands at 1 k-point): 44 s on 32 vCPUs (AMD EPYC).", "Our DFT code, r²SCAN single point with band energies (26 atoms, 3×3×3 k-mesh, bands at 4 k-points): 25 s on 4 vCPUs (Intel Xeon).", "Our DFT code, r²SCAN DFPT permittivity and Born charges with their ground state (26 atoms, 16 k-points): 5.1 min on 16 vCPUs (AMD EPYC).", "Our DFT code, r²SCAN DFPT Γ-point phonons with their ground state (26 atoms, 16 k-points): 27 min on 16 vCPUs (Intel Xeon).", "pydefect, finite-size charge corrections, 16 runs: 2 to 3 s each on 4 vCPUs (AMD EPYC), summing to 34 s.", "Its runs, timed or not, include those on the perfect crystal, and any on an element, but not those behind its hull of competing phases."]}}